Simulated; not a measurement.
{"formula": "Sc4Ni2IrCu", "space_group": "R-3m", "property": "relaxed structure and formation energy", "method": {"name": "r²SCAN", "program": "dft", "known_error": "On alloys and other crystals with few anions or none in our tests, it missed measured formation enthalpies by 0.05 eV per atom and volumes by 1.5% on average. Its competing phases and elements may have used one too. Put on one zero, their energies agreed within 0.13 meV per atom in nine of ten, but about one magnetic run in fifty ended in another state."}, "notes": ["A learned potential took the relaxation's first steps, and DFT finished it. No distortion of lower symmetry was looked for, except any that an order of spins or orbitals brings, so the crystal may be unstable against one.", "The values with spin–orbit coupling rest on a further run, with no atom moved. All the others leave it out.", "The hull is built from a list of measured and predicted phases of these elements, in the same method. Most of those were relaxed by a learned potential and then loosely by DFT, which in a few left the potential's cell as it was.", "In our tests the cohesive energies of 22 transition metals missed by 0.4 eV per atom on average, and a compound carries its elements' errors in proportion.", "The states at the Fermi level are averaged over about 0.1 eV.", "A label such as Sc1 counts that element's sites, in the structure's order.", "The formation energy is relative to hcp Sc (ferromagnetic in r²SCAN, unlike the real metal; the moments lower that metal by about 40 meV per Sc atom), ferromagnetic fcc Ni, fcc Ir and fcc Cu.", "Our list of phases has no other structure of this formula, so none was compared."], "structure": {"cell": {"a": 4.504, "c": 22.176}, "sites": [["Sc", "6c", 0, 0, 0.1241], ["Sc", "6c", 0, 0, 0.3747], ["Ni", "6c", 0, 0, 0.2516], ["Ir", "3a", 0, 0, 0], ["Cu", "3b", 0, 0, 0.5]], "relaxed_in": "r²SCAN", "before_relaxation": {"source": "a calculated one from the Alexandria database", "space_group": "R-3m", "cell": {"a": 4.537, "c": 22.316}, "sites": [["Sc", "6c", 0, 0, 0.1239], ["Sc", "6c", 0, 0, 0.3745], ["Ni", "6c", 0, 0, 0.2511], ["Ir", "3a", 0, 0, 0], ["Cu", "3b", 0, 0, 0.5]]}}, "values": {"formation_energy_eV_per_atom": -0.602, "energy_above_hull_meV_per_atom": 2, "cohesive_energy_eV_per_atom": 5.16, "band_gap_eV": 0.0, "states_at_fermi_level_per_eV_per_atom": 0.56, "unenhanced_sommerfeld_coefficient_mJ_per_K2_per_mol_of_atoms": 1.32, "density_g_per_cm3": 7.07, "volume_Å3_per_atom": 16.23, "magnetic_order": "none", "formation_energy_with_spin_orbit_eV_per_atom": -0.598, "band_gap_with_spin_orbit_eV": 0.0, "states_at_fermi_level_with_spin_orbit_per_eV_per_atom": 0.57, "dimensions_of_bonding": 3, "is_polar": false, "nearest_neighbours_Å": {"Sc–Ni": 2.73, "Sc–Ir": 2.75, "Sc–Cu": 2.77}, "neighbours": {"Sc1": "1 Ir at 2.75 Å, 4 Ni (3 at 2.76 and 1 at 2.83 Å), 3 Cu at 2.77 Å and 6 Sc (3 at 3.18 and 3 at 3.21 Å)", "Sc2": "4 Ni (1 at 2.73 and 3 at 2.75 Å), 3 Ir at 2.76 Å, 1 Cu at 2.78 Å and 6 Sc at 3.18 Å", "Ni": "8 Sc at 2.73 to 2.83 Å, 3 Ir at 3.17 Å and 3 Cu at 3.21 Å", "Ir": "8 Sc (2 at 2.75 and 6 at 2.76 Å) and 6 Ni at 3.17 Å", "Cu": "8 Sc (6 at 2.77 and 2 at 2.78 Å) and 6 Ni at 3.21 Å"}, "lowest_mixture_of_other_formulas": [{"formula": "ScNi", "space_group": "Pm-3m", "share_of_atoms": 0.5, "formation_energy_eV_per_atom": -0.466, "structure_is_from": "the Materials Project"}, {"formula": "Sc2IrCu", "space_group": "Fm-3m", "share_of_atoms": 0.5, "formation_energy_eV_per_atom": -0.741, "structure_is_from": "the Materials Project"}], "energy_above_that_mixture_meV_per_atom": 2}, "notes_on_the_results": {"notes": ["The relaxed crystal is itself among the listed phases, one from Alexandria.", "No lower state came from starting with parallel or opposed spins."]}, "run_times": {"relaxation_and_ground_state": ["The learned potential PET-OMat, first guess at the structure, which DFT may not use (8 atoms): 7 s on 4 vCPUs (Intel Xeon).", "r²SCAN single point, 9 runs: from 9 s (8 atoms, 256 k-points, light settings) to 41 s (16 atoms, 128 k-points, spin-polarised, light settings) on 4 vCPUs (AMD EPYC), summing to 3.0 min.", "r²SCAN single point, 2 runs (16 atoms, 128 k-points, spin-polarised, light settings): 15 to 20 s each on 16 vCPUs (AMD EPYC).", "r²SCAN relaxation (8 atoms, 256 k-points, 5 steps): 16 s on 4 vCPUs (AMD EPYC).", "r²SCAN single point with band energies (8 atoms, 392 k-points, bands at 180 k-points): 8 s on 16 vCPUs (AMD EPYC).", "r²SCAN single point with density of states (8 atoms, 196 k-points, 1,568-point k-mesh for the density of states): 16 s on 4 vCPUs (AMD EPYC).", "r²SCAN+SOC single point with density of states (8 atoms, 196 k-points, 1,568-point k-mesh for the density of states): 27 s on 16 vCPUs (Intel Xeon).", "Together these used 33 vCPU-minutes."]}}